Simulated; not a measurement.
{"formula": "Y3Ni13B2", "space_group": "P6/mmm", "property": "vacancy", "of": {"defect": "B vacancy", "charge": 0}, "method": {"name": "r²SCAN supercell, relaxed in a fixed cell", "program": "dft", "known_error": "In 25 pure metals the vacancy's energy was 0.3 eV from the measured one on average and up to 1.1 eV off; no alloy or metallic compound was checked, and of magnetic compounds only two oxides, whose O vacancies were 0.3 and 0.9 eV too high."}, "notes": ["It is in an antiferromagnetic supercell of 108 atoms that repeats every 8.5 Å.", "In the compound the chemical potential of B is at most its element's, and wherever it is lower, the vacancy costs less by as much."], "caution": "The crystal's structure or ground state is in some doubt; see the notes after the results.", "values": {"formation_energy_with_its_atom_put_in_its_element_eV": 1.52, "the_same_with_no_atom_moved_eV": 1.65, "element_as": "α-rhombohedral B (space group R-3m)", "change_of_net_moment_muB": 0.0}, "structure": {"cell": {"a": 4.911, "c": 10.795}, "sites": [["Y", "1a", 0, 0, 0], ["Y", "2e", 0, 0, 0.3272], ["Ni", "3g", 0.5, 0, 0.5], ["Ni", "4h", "1/3", "2/3", 0.3198], ["Ni", "6i", 0.5, 0, 0.1338], ["B", "2c", "1/3", "2/3", 0]], "relaxed_in": "r²SCAN", "starting_structure": "a calculated one from the Materials Project"}, "ground_state": {"method": "r²SCAN", "program": "dft", "energy_above_hull_meV_per_atom": 2, "magnetic_order": "antiferromagnetic", "kind_of_order_is_decided_in_this_method": false}, "notes_on_the_results": {"notes": ["Relaxing moves the nearest atoms: 6 Ni by under 0.01 Å.", "A learned potential (PET-OMat) gave DFT its first guess, and found no other low minimum by pushing the atoms around this vacancy.", "The remaining notes are on the crystal's structure and ground state.", "The magnetic order is undecided, since the lowest states are too close to rank with confidence. DFT often gives a metal weak moments that the real one lacks, so this one's may not be real."]}, "run_times": {"this_property": ["The learned potential PET-OMat, relaxations of a supercell with a vacancy (107 atoms, 1 defect position): 40 s on 16 vCPUs (AMD EPYC).", "r²SCAN relaxation in a fixed cell, 2 runs (32 k-points, spin-polarised, 4 steps): 4.1 min (107 atoms) and 4.2 min (108 atoms) on 16 vCPUs (Intel Xeon).", "r²SCAN single point, 4 runs (spin-polarised): from 60 s (36 atoms, 96 k-points) to 15 min (107 atoms, 147 k-points) on 16 vCPUs (Intel Xeon), summing to 21 min.", "Together these used 8.1 vCPU-hours.", "Its runs, timed or not, include those on the perfect crystal, but not any shared ones behind its element's energy."]}}